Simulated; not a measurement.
{"formula": "ZnNiFeF6", "space_group": "P4_2nm", "property": "band gap and magnetic moments under pressure", "method": {"name": "r²SCAN+U (U = 2.4 eV on Ni and 2.5 eV on Fe), from cells of slightly less and more volume with the shape and atoms relaxed, at 0 K", "program": "dft", "known_error": "In our tests of r²SCAN on nine mostly stiff crystals without moments, the gap's dE/d ln V was on average 1.0 eV from the measured one and its dE/dP 7 meV per GPa, though a soft crystal's error per GPa can be many times that, and those tests say nothing of a magnet's slopes."}, "notes": ["The remaining notes are on the crystal's structure and ground state.", "In our tests on five chlorides and bromides, the gap in r²SCAN with a U was up to 1.5 eV too narrow. We have tested no fluoride, whose gap may be several eV too narrow.", "r²SCAN+U can choose the wrong magnetic order, or give one to a crystal that really has none."], "caution": "The crystal's structure or ground state is in some doubt; see the notes after the results.", "values": {"gap_slope_with_pressure_meV_per_GPa": 18.4, "gap_slope_with_log_volume_eV": -2.16, "least_direct_gap_slope_with_log_volume_eV": -2.17, "log_moment_slope_with_log_volume": 0.04, "hydrostatic_bulk_modulus_GPa": 118}, "structure": {"cell": {"a": 4.691, "c": 9.511}, "sites": [["Zn", "2a", 0, 0, 0], ["Ni", "2a", 0, 0, 0.3345], ["Fe", "2a", 0, 0, 0.6676], ["F", "4c", 0.1947, 0.1947, 0.1688], ["F", "4c", 0.1981, 0.1981, 0.4953], ["F", "4c", 0.2002, 0.2002, 0.8382]], "relaxed_in": "r²SCAN+U (U = 2.4 eV on Ni and 2.5 eV on Fe)", "starting_structure": "a calculated one from the Alexandria database"}, "ground_state": {"method": "r²SCAN+U", "program": "dft", "energy_above_hull_meV_per_atom": 4, "band_gap_eV": 2.47, "magnetic_order": "ferrimagnetic", "kind_of_order_is_decided_in_this_method": false}, "notes_on_the_results": {"notes": ["With 2% less and more volume (steps of 0.02 in ln V), and the shape and atoms relaxed, in the same magnetic order, the pressure changes by +2.46 and −2.24 GPa, which is a bulk modulus of 118 GPa. Each 1% of volume changes a by 0.40% and c by 0.20%.", "The r²SCAN+U gap changes by +44 meV when squeezed and by −42 meV when stretched, so dE/d ln V is −2.16 eV and dE/dP is 18.4 meV per GPa.", "The least direct gap changes by +45 meV when squeezed and by −42 meV when stretched, so its dE/d ln V is −2.17 eV and its dE/dP is 18.5 meV per GPa.", "The integral of the spin density's size, which is 0.65 μB per atom, changes by −0.09% when squeezed and by +0.09% when stretched, so d ln m/d ln V is 0.04. The net moment doesn't change.", "The remaining notes are on the crystal's structure and ground state.", "The magnetic order is undecided, since the lowest states are too close to rank with confidence.", "The gap depends on the order: in r²SCAN+U and on the same k-points, another state, with opposed spins and no net moment, has a gap that is 0.14 eV wider."]}, "run_times": {"this_property": ["r²SCAN+U relaxation in a fixed cell, 5 runs (18 atoms, 192 k-points, spin-polarised): from 18 s (1 step) to 37 s (4 steps) on 16 vCPUs (AMD EPYC), summing to 2.4 min.", "r²SCAN+U single point with band energies, 3 runs (18 atoms, 192 k-points, bands at 31 k-points, spin-polarised): 19 s each on 16 vCPUs (AMD EPYC), summing to 57 s.", "Together these used 54 vCPU-minutes."]}}